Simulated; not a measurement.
{"formula": "YNiCuSn", "space_group": "F-43m", "property": "band gap", "method": {"name": "HSE06, without phonons or spin–orbit coupling", "program": "dft", "known_error": "In our tests HSE06 closed several narrow gaps, of up to 0.3 eV, and an optical one of 0.75 eV. A zero can also be false where the real crystal has a lower symmetry."}, "structure": {"cell": {"a": 6.51}, "sites": [["Y", "4a", 0, 0, 0], ["Ni", "4c", 0.25, 0.25, 0.25], ["Cu", "4d", 0.75, 0.75, 0.75], ["Sn", "4b", 0.5, 0.5, 0.5]], "relaxed_in": "r²SCAN", "starting_structure": "a calculated one from the Open Quantum Materials Database"}, "values": {"band_gap_eV": 0.0, "band_gap_with_spin_orbit_eV": null}, "ground_state": {"method": "r²SCAN", "program": "dft", "energy_above_hull_meV_per_atom": 122, "band_gap_eV": 0.0, "band_gap_with_spin_orbit_eV": 0.0, "magnetic_order": "none"}, "notes_on_the_results": {"notes": ["HSE06 with spin–orbit coupling wasn't run, since so plain a metal would have no gap with it either."]}, "run_times": {"this_property": ["HSE06 single point with band energies (4 atoms, 6×6×6 k-mesh, bands at 4 k-points): 14 s on 16 vCPUs (AMD EPYC)."]}}